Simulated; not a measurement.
{"conductor": "Ni (fcc)", "space_group": "Fm-3m (225)", "shape": "a free-standing wire along [100]", "atoms_in_the_bare_cut's_repeat": "Ni26", "nominal_diameter_nm_at_PBEsol's_lattice": 1.0, "series": ["The wires of Ni (fcc) along [100]"], "about": "The ballistic conductance counts the channels that are open along the current, with the atoms at rest. It's the most that this perfect periodic structure could pass, with ideal contacts, and isn't a resistivity: a real line conducts far less once it's longer than a mean free path, and roughness can scatter its surface's states most.", "method": "Plane-wave PAW DFT in VASP, in PBEsol, r²SCAN and RPBE, at 450 eV, with the datasets Ni, about 11 Å of vacuum and no dipole correction. The structure is PBEsol's, and in r²SCAN and RPBE it's scaled evenly to that method's own bulk volume, without being relaxed again. The self-consistent run, which gives the work function, has a Gaussian smearing of 0.06 eV, and k-points that span 60 Å or more. In its fixed potential we took the bands and their slopes at 57 k-points in PBEsol, on a mesh that is 3 times as fine near the Fermi level. Our own script then continued each level linearly across its cell of that mesh, found the chemical potential at 300 K, and averaged the number of open channels over the electrons' energies. The bulk's values are calculated likewise, along the same direction. The nominal diameter and cross-section are those of a cylinder that holds the conductor's atoms at the bulk's mean volume for an atom. The excess energy is at 0 K, over as much of the bulk crystal as its atoms make. 1 fΩ m² is 10⁻¹⁵ Ω m², and one quantum is 77.5 µS.", "structure_found_by": "Of the round cuts of about this diameter through the crystal, we took the one that breaks the fewest bonds for its girth, by a count of bonds and not by DFT. It keeps PBEsol's bulk lattice along its axis, in the shortest repeat. PBEsol relaxed all its atoms, both as cut and from a shaken start with no symmetry. The shaken one ended no lower, to within 8 meV, so PBEsol then relaxed the other. Longer repeats and other packings weren't searched, so it needn't be the lowest form, and a real wire might reconstruct or break up. PBEsol's relaxation has 0.1 eV of smearing, and k-points that span 80 Å or more. With those it also tried a start with parallel moments and one with mixed signs. As in the bulk, it was relaxed with moments, and the lowest state was kept. The other methods start from its moments. Each method's final run also started from larger moments, whose state is taken, with no further relaxation, if it's over 3 meV lower. PBEsol was also searched again with its final run's settings, from parallel and mixed moments, and the lowest settled state is taken if it's over 3 meV lower, in that method alone and with no further relaxation. Another magnetic order may be lower still.", "tests": "Our sums gave free electrons' exact conductance within 1% in one, two and three dimensions, but they can miscount at a node or a small gap, usually upwards, unless the mesh there is very fine. Several metals' bulk conductances are within about 1% of those that a second code, our DFT code, gave by another method, and CoSi's and CuAl2's within 3%. A finer mesh moved most tested bulks' by at most about 1%. In six wires, of Cu, Ru, Mo, NiAl, CoSi and NbAs, a cutoff of 600 eV, 5 Å more vacuum or denser k-points in the self-consistent run moved r²SCAN's conductance by at most 1.3%, its excess energy by 0.2% and its work function by 0.09 eV (2%). Two other settings matter more. ", "lab_check": "The conductance hasn't been checked against measurements. The work functions missed our check, on 24 clean faces of ten elements, in films of 1.5 nm or more, against Derry, Kern and Worth's recommended values (as arXiv:1902.07811 quotes them). On average r²SCAN's were 0.28 eV (5.9%) off, PBEsol's 0.20 eV (4.2%) and RPBE's 0.41 eV (8.7%), mostly too low, where our mark was 5%. Their changes between faces were 38 to 43% off, against a mark of 35%, though about 89% had the right sign.", "doubts": ["Some of these results are doubtful; see the notes after them."], "results": {"PBEsol": {"ballistic_conductance_along": {"[100]": {"in_quanta_of_2e2_over_h": 11.6, "per_area_of_the_cross_section_per_fOhm_m2": 1.15, "the_bulk's_per_fOhm_m2": 1.94, "over_the_bulk's": 0.592, "quanta_with_the_chemical_potential_shifted_by_eV": {"-0.2": 12.0, "-0.1": 11.7, "+0.1": 12.0, "+0.2": 11.9}, "percent_in_the_up_spin": 46, "conductivity_over_the_bulk's_if_all_states_had_one_lifetime": 0.59}}, "density_of_states_at_the_chemical_potential_per_eV_and_atom_of_the_conductor": 1.71, "the_bulk's_density_of_states": 1.67, "work_function_eV": 4.59, "excess_energy_eV_per_atom": 0.745, "excess_energy_per_nominal_surface_J_m2": 2.87, "moments_in_the_atoms'_spheres_muB": {"least": 0.65, "most": 0.78, "sum": 18.2}}, "r²SCAN": {"lengths_scaled_by": 1.0049, "ballistic_conductance_along": {"[100]": {"in_quanta_of_2e2_over_h": 10.6, "per_area_of_the_cross_section_per_fOhm_m2": 1.04, "the_bulk's_per_fOhm_m2": 1.68, "over_the_bulk's": 0.619, "quanta_with_the_chemical_potential_shifted_by_eV": {"-0.2": 12.3, "-0.1": 10.7, "+0.1": 10.9, "+0.2": 11.2}, "percent_in_the_up_spin": 53, "conductivity_over_the_bulk's_if_all_states_had_one_lifetime": 0.632}}, "density_of_states_at_the_chemical_potential_per_eV_and_atom_of_the_conductor": 0.933, "the_bulk's_density_of_states": 1.2, "work_function_eV": 4.42, "excess_energy_eV_per_atom": 0.711, "excess_energy_per_nominal_surface_J_m2": 2.71, "moments_in_the_atoms'_spheres_muB": {"least": 0.72, "most": 0.94, "sum": 21.12}}, "RPBE": {"lengths_scaled_by": 1.026, "ballistic_conductance_along": {"[100]": {"in_quanta_of_2e2_over_h": 12.0, "per_area_of_the_cross_section_per_fOhm_m2": 1.13, "the_bulk's_per_fOhm_m2": 1.76, "over_the_bulk's": 0.641, "quanta_with_the_chemical_potential_shifted_by_eV": {"-0.2": 12.2, "-0.1": 12.1, "+0.1": 12.2, "+0.2": 11.9}, "percent_in_the_up_spin": 49, "conductivity_over_the_bulk's_if_all_states_had_one_lifetime": 0.676}}, "density_of_states_at_the_chemical_potential_per_eV_and_atom_of_the_conductor": 1.73, "the_bulk's_density_of_states": 1.73, "work_function_eV": 4.31, "excess_energy_eV_per_atom": 0.58, "excess_energy_per_nominal_surface_J_m2": 2.12, "moments_in_the_atoms'_spheres_muB": {"least": 0.67, "most": 0.82, "sum": 19.08}}}, "agreement_on_the_conductance_per_area": {"[100]": {"range_across_methods_as_percent_of_their_mean": 10, "it_is": "below the bulk's in every method"}}, "inside_the_wire": {"about": "In PBEsol. The shares of the conductance along [100] weigh each state by its projections on the atoms' spheres, which favour d orbitals.", "a_bond_joins_atoms_of_the_ideal_cut_within_A": 2.94, "percent_of_the_bulk's_bonds_lost": 24, "mean_change_in_a_bond's_length_percent": -1.5, "widest_distance_across_between_nuclei_A": 9.0, "percent_of_atoms_that_lost_a_bond": 69, "percent_of_the_conductance_on_those": 74}, "structure_in_PBEsol": {"repeat_A": [[3.4617, 0.0, 0.0]], "currents'_directions": {"[100]": [1.0, 0.0, 0.0]}, "atoms_A": [["Ni", 0.0, 4.473, 8.189], ["Ni", 1.731, 5.677, 9.392], ["Ni", 1.731, 5.674, 6.965], ["Ni", 1.731, 3.25, 9.391], ["Ni", 0.0, 6.9, 8.19], ["Ni", 1.731, 3.266, 6.983], ["Ni", 0.0, 4.476, 10.616], ["Ni", 0.0, 4.5, 5.688], ["Ni", 0.0, 1.973, 8.216], ["Ni", 0.0, 6.884, 10.598], ["Ni", 1.731, 8.177, 9.364], ["Ni", 0.0, 6.892, 5.798], ["Ni", 1.731, 5.65, 11.892], ["Ni", 0.0, 2.083, 10.609], ["Ni", 1.731, 8.067, 6.971], ["Ni", 1.731, 3.258, 11.783], ["Ni", 0.0, 2.1, 5.816], ["Ni", 1.731, 5.707, 4.632], ["Ni", 1.731, 0.917, 9.422], ["Ni", 1.731, 0.936, 6.994], ["Ni", 1.731, 3.278, 4.651], ["Ni", 0.0, 9.233, 8.158], ["Ni", 0.0, 4.443, 12.948], ["Ni", 1.731, 8.05, 11.764], ["Ni", 0.0, 6.872, 12.929], ["Ni", 0.0, 9.214, 10.586]], "their_moments_muB": [0.64, 0.64, 0.65, 0.65, 0.65, 0.66, 0.65, 0.64, 0.64, 0.66, 0.64, 0.7, 0.64, 0.7, 0.7, 0.7, 0.69, 0.78, 0.78, 0.76, 0.76, 0.78, 0.78, 0.69, 0.76, 0.76]}, "notes_on_the_results": {"doubts": ["A start with moments didn't settle or gave no result, so a lower magnetic state may be missed.", "In PBEsol a start from larger moments didn't settle or gave no result."]}, "run_times": ["PBEsol relaxation of a bulk crystal, in VASP, 2 runs (1 atoms): 11 to 24 s each on 16 vCPUs (AMD EPYC, Intel Xeon).", "PBEsol bands of a bulk crystal, in VASP (1 atoms): 44 s on 16 vCPUs (AMD EPYC).", "r²SCAN relaxation of a bulk crystal, in VASP, 2 runs (1 atoms): 54 to 55 s each on 16 vCPUs (AMD EPYC, Intel Xeon).", "r²SCAN bands of a bulk crystal, in VASP (1 atoms): 229 s on 16 vCPUs (AMD EPYC).", "RPBE relaxation of a bulk crystal, in VASP, 2 runs (1 atoms): 16 to 18 s each on 16 vCPUs (AMD EPYC, Intel Xeon).", "RPBE bands of a bulk crystal, in VASP (1 atoms): 101 s on 16 vCPUs (AMD EPYC).", "PBEsol relaxation of a wire, in VASP, 3 runs (26 atoms): 601 to 1,632 s each on 32 vCPUs (AMD EPYC, Intel Xeon).", "PBEsol single point of a wire, in VASP, 6 runs (26 atoms): 610 to 9,765 s each on 32 vCPUs (AMD EPYC).", "PBEsol bands of a wire, in VASP (26 atoms): 2,378 s on 32 vCPUs (AMD EPYC).", "PBEsol single point of a bulk crystal, in VASP (1 atoms): 55 s on 16 vCPUs (Intel Xeon).", "r²SCAN bands of a wire, in VASP (26 atoms): 3,627 s on 32 vCPUs (AMD EPYC).", "r²SCAN single point of a wire, in VASP (26 atoms): 1,455 s on 32 vCPUs (AMD EPYC).", "r²SCAN single point of a bulk crystal, in VASP (1 atoms): 85 s on 16 vCPUs (AMD EPYC).", "RPBE bands of a wire, in VASP (26 atoms): 2,849 s on 32 vCPUs (AMD EPYC).", "RPBE single point of a wire, in VASP (26 atoms): 650 s on 32 vCPUs (Intel Xeon).", "RPBE single point of a bulk crystal, in VASP (1 atoms): 46 s on 16 vCPUs (Intel Xeon)."]}